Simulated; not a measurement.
{"formula": "Ag2HgGeS4", "space_group": "I-42m", "property": "vacancy", "of": {"defect": "Ag vacancy", "charge": 0}, "method": {"name": "r²SCAN supercell, relaxed in a fixed cell", "program": "dft", "known_error": "In 25 pure metals the vacancy's energy was 0.3 eV from the measured one on average and up to 1.1 eV off, and five vacancies other than O's in compounds with a gap were 0.2 to 1.1 eV too low; no alloy or metallic compound was checked, and of magnetic compounds only two oxides, whose O vacancies were 0.3 and 0.9 eV too high."}, "notes": ["It is in a supercell of 64 atoms that repeats every 11.3 Å.", "In the compound the chemical potential of Ag is at most its element's, and wherever it is lower, the vacancy costs less by as much.", "This functional tends to spread holes that may really be localised, with a distortion and a deep level, and no starting structure was made to localise a single one.", "Only the neutral defect was calculated, though in a crystal with a gap a charged one may cost less.", "The values leave out spin–orbit coupling.", "The remaining notes are on the crystal's structure and ground state.", "r²SCAN puts Cu's and Ag's filled d levels too high, so such a compound's gap is typically 0.6 to 1.1 eV too narrow, and can close."], "caution": "Some of these results are doubtful; see the notes after them.", "structure": {"cell": {"a": 5.627, "c": 11.701}, "sites": [["Ag", "4d", 0, 0.5, 0.25], ["Hg", "2a", 0, 0, 0], ["Ge", "2b", 0, 0, 0.5], ["S", "8i", 0.2232, 0.2232, 0.3837]], "relaxed_in": "r²SCAN", "starting_structure": "a calculated one from the Alexandria database"}, "values": {"formation_energy_with_its_atom_put_in_its_element_eV": 0.76, "the_same_with_no_atom_moved_eV": 1.12, "element_as": "fcc Ag (space group Fm-3m)", "change_of_net_moment_muB": null}, "ground_state": {"method": "r²SCAN", "program": "dft", "energy_above_hull_meV_per_atom": 11, "magnetic_order": "none"}, "notes_on_the_results": {"notes": ["Relaxing moves the nearest atoms: 4 S by 0.19 Å inwards.", "It has no moment in this cell, where both spins share an odd number of electrons equally, though a lone vacancy would have at least one unpaired. The crystal's gap in r²SCAN is 0.55 eV, and the vacancy leaves 1.0 holes in the valence band or near it. Electrons or holes crowd the band of so small a cell, and an estimate of that, 0.12 eV, has been taken off the energy. Even so, the vacancy's energy can lie 0.5 eV from a lone one's.", "A learned potential (PET-OMat) gave DFT its first guess, and found no other low minimum by pushing the atoms around this vacancy.", "The remaining notes are on the crystal's structure and ground state.", "The crystal lies 11 meV per atom above another structure of this formula, one from the Materials Project in space group Pc."]}, "run_times": {"this_property": ["The learned potential PET-OMat, relaxations of a supercell with a vacancy (63 atoms, 1 defect position): 32 s on 16 vCPUs (Intel Xeon).", "r²SCAN relaxation in a fixed cell, 2 runs (9 k-points): 26 s (63 atoms, 4 steps) and 35 s (64 atoms, 5 steps) on 16 vCPUs (AMD EPYC).", "r²SCAN single point, 4 runs (63 atoms): from 17 s (9 k-points) to 43 s (32 k-points) on 16 vCPUs (AMD EPYC), summing to 2.3 min.", "r²SCAN single point (8 atoms, 72 k-points): 6 s on 4 vCPUs (AMD EPYC).", "Together these used 62 vCPU-minutes.", "Its runs, timed or not, include those on the perfect crystal, but not any shared ones behind its element's energy."]}}